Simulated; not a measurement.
{"step": "Pt(CH3)3(Cp)* → Pt(CH2)(CH3)2(Cp)* + H*", "covered_by": "Si*, 25 in the cell, or 15.8 a nm²", "abbreviations": {"Cp": "cyclopentadienyl, C5H5"}, "face": "PtSi(011)", "about": "Part of a network of reactions for the thermal atomic layer deposition of PtSi on itself. The slab was cut from the crystal at rev-vdW-DF2's lattice (a = 5.657, b = 3.626, c = 5.967 Å), and is 8.2 Å thick, with its lowest 50% of atoms held and Si outermost. In rev-vdW-DF2 it had the lowest surface energy of 37 endings of 9 low-index faces that aren't polar, each in its smallest cell, at chemical potentials midway between those of the film's equilibria with its two neighbouring solids. In rev-vdW-DF2's tests of this slab with Cl, CO and an adatom, a finer k-mesh than the energies' moved an energy of adsorption by up to 0.02 eV (1.4%), and more held layers by 0.11 eV (9.7%), where the percentages are of those energies' mean size.", "method": "Plane-wave PAW DFT in our DFT code. rev-vdW-DF2 made the structures and vibrations, from starts that learned potentials proposed, and r²SCAN+rVV10, optB88-vdW and RPBE are single points on those structures. optB88-vdW is close kin to rev-vdW-DF2, so their agreement shows little. RPBE has no dispersion, so it binds large fragments too weakly, to the slab and to each other. A star marks what is adsorbed. Energies are electronic, with no zero-point energy unless they say so. PET-MAD ran with D3 dispersion. The slab is Pt48Si48, with its lowest 48 atoms held, in a cell of 1.58 nm² by 30 Å, with a dipole correction. Its k-mesh is 2×2 shifted for structures and 2×2 shifted for energies, which are extrapolated from a Gaussian smearing of 0.2 eV. Each energy had a search for lower electronic states. rev-vdW-DF2's also tested for a magnet, and the other methods have spin only where it found one. In a bond or a structure the slab's atoms are marked (s) and the layer's (l), and z is from the slab's highest atom under the layer alone. Atoms count as bonded within 1.22 times the sum of their covalent radii plus 0.1 Å, and hollows of different stacking aren't told apart. Wavenumbers are with the slab held still, so by the reduced mass the stretch of a bond to one of its atoms is too low, by up to about half where that atom is much the lighter. The layer is held still too, so the stretch of a heavy atom's bond to one of its light atoms can be several times too low. The layer serves as the surface. Its atoms stay near their places in the lowest arrangement found in which all touch the slab, and none of the slab's moves by over about 1.8 Å. Each energy is taken against that layer alone. Whatever the equation names is added to the whole layer. Whether such a layer would form, or last at a process's temperature, isn't tested here. Each reactant and product is at its lowest found, in a cell of its own with the whole layer. But Pt(CH3)3(Cp)* was sought by landing the free molecule, so a lower form may lie behind a barrier. A path may pass through such a form, and the values still count from the given one.", "the_layer_alone_in_rev-vdW-DF2": {"copies_by_their_bonds": {"Si to 1 Pt and 1 Si": 13, "Si to 1 Si": 7, "Si to 1 Pt and 2 Si": 2, "Si to 2 Pt and 1 Si": 2, "no bond to the slab": 1}, "contacts_of_bonding_length_between_copies": {"Si–Si": 39}, "it_rebuilds_the_face": "It moves atoms of the slab by up to about 0.8 Å."}, "search": "The learned potential PET-MAD began 18 scans and 40 guesses with the bonds half made, and refined the lowest. DFT tried 3 of its lowest paths, and a lower one may exist. Moves between sites are taken to be faster than the step.", "known_errors": ["Against 15 barriers of small molecules on Ru, Rh, Ir and NiAl, derived from measurements (three are those of functionals that match molecular beams, one of them RPBE), the mean absolute error was 0.41 eV (46% of the mean size) in rev-vdW-DF2, 0.50 (55%) in r²SCAN+rVV10, 0.35 (39%) in optB88-vdW and 0.16 (18%) in RPBE. On average rev-vdW-DF2 put the 7 from the gas 0.56 eV (77%) too low, the 5 splittings on the surface 0.29 eV (31%) too low and the 3 recombinations 0.28 eV (22%) too high. In rev-vdW-DF2, 29 differences between them of over 0.2 eV (0.87 on average) were 58% off, and 86% had the right sign. So rev-vdW-DF2 missed our pass mark (0.2 eV and 25%, with differences under 50% off and 85% right in sign). RPBE met it. Trends between faces are barely tested. No measured case had a halogen, a precursor or a large ligand, or was on Mo or a silicide.", "In all 26 whole reactions that were checked against tabulated enthalpies (of metal halides, carbonyls and RuO₄), all four methods put the way from the gaseous precursor to the film too far uphill, by a mean 1.6 to 1.9 eV a molecule (47% to 57% of the mean size). Their spread doesn't show this error, and how it's shared among the steps is unknown.", "That check is of clean faces. Among spectators only two values were checked, water's binding among O on Ru and CO's barrier to burning among O on Rh (with 0.44 of a layer, against the measured 0.5), and the mean absolute error was 0.18 eV (20% of the mean size) in rev-vdW-DF2, 0.33 (37%) in r²SCAN+rVV10, 0.18 (21%) in optB88-vdW and 0.27 (30%) in RPBE. These are too few for a pass.", "A lower arrangement may exist. A fragment that is no step's reactant has seldom had such a start.", "Of 161 random states and tops on covered faces, a search twice as long from another seed found one lower by over 0.1 eV for 29 (18%), by 1.12 eV at most, and only a higher one for 25. It found one for 1 of the 2 that had none.", "In 14 random cases with no spin in the narrower cells, VASP's r²SCAN+rVV10 gave the saddles' heights over their two ends within 0.008 eV of this program's on average (1.0% of their mean size), and 0.04 eV at worst."], "outcome": "The top is a saddle that was converged on DFT's forces, with a negative curvature along its mode. DFT relaxations from its two sides gave the structures before and after it. Those could stop at 0.05 eV/Å, so either may be a shelf and no true minimum.", "top_above_the_reactants_eV": {"covered": {"rev-vdW-DF2": 1.8, "r²SCAN+rVV10": 1.94, "optB88-vdW": 1.77, "RPBE": 1.75, "range": "0.19 eV, 10% of their mean size (0.17 eV without RPBE)"}, "clean": {"r²SCAN+rVV10": 1.15, "optB88-vdW": 1.19, "RPBE": 1.34}}, "top_above_the_free_molecule_eV": {"covered": {"rev-vdW-DF2": 1.16, "r²SCAN+rVV10": 1.27, "optB88-vdW": 0.99, "RPBE": 2.15, "range": "1.16 eV, 83% of their mean size (0.28 eV without RPBE)", "signs": "agree"}, "clean": {"r²SCAN+rVV10": 0.09, "optB88-vdW": 0.28, "RPBE": 1.46}}, "rise_of_the_top_from_the_clean_face_eV": {"r²SCAN+rVV10": 1.18, "optB88-vdW": 0.71, "RPBE": 0.69, "signs": "agree"}, "rates": {"about": "By transition-state theory, at kT/h over the highest in free energy of the top and the two sides, with no tunnelling, diffusion or count of equivalent paths. Where two fragments meet, a constant is per site, and is to be multiplied by both coverages. The adsorbate's atoms vibrate harmonically on a rigid slab, with imaginary modes and those under 50 cm⁻¹ raised to that, which understates the entropy of what is loosely bound. They leave out the layer's own vibrations and the entropy of its arrangements. The products apart have no energy here, so no rise to them is counted.", "°C": [200, 300, 400], "forward": {"rev-vdW-DF2_zero_point_change_to_the_top_eV": -0.14, "rev-vdW-DF2_prefactor_over_the_top_at_300_°C_per_s": "2.1e+12", "log10_rate_constant_per_s": {"rev-vdW-DF2": [-5.3, -2.2, 0.0], "r²SCAN+rVV10": [-6.9, -3.5, -1.1], "optB88-vdW": [-5.0, -1.9, 0.2], "RPBE": [-4.8, -1.8, 0.4], "range": [2.1, 1.7, 1.5], "range_without_RPBE": [1.9, 1.6, 1.3]}}, "from_the_gas": {"about": "Of an ideal gas that is trapped at every collision, and then either leaves or takes this step, on 15 sites a nm².", "collisions_per_site_and_s_at_10_Pa": [4600.0, 4200.0, 3900.0], "log10_chance_per_collision": {"rev-vdW-DF2": [-17.2, -15.0, -13.5], "r²SCAN+rVV10": [-18.3, -15.9, -14.3], "optB88-vdW": [-15.3, -13.5, -12.2], "RPBE": [-27.6, -23.7, -20.9], "range": [12.3, 10.2, 8.7], "range_without_RPBE": [3.0, 2.4, 2.1]}}}, "in_rev-vdW-DF2": {"apart": {"Pt(CH3)3(Cp)*": "no bond to the slab", "H*": "H to 1 Si"}, "along_the_path": {"before": {"eV_against_the_top_on_the_structures_mesh": -1.7, "parting_C10–H11_Å": 1.1, "bonded": "no bond to the slab"}, "top": {"eV_against_the_top_on_the_structures_mesh": 0.0, "parting_C10–H11_Å": 1.96, "bonded": "H to 1 Si"}, "after": {"eV_against_the_top_on_the_structures_mesh": -2.01, "parting_C10–H11_Å": 4.87, "bonded": "C to 1 Si; H to 1 Si"}}, "at_the_top": {"bonds_to_the_slab_Å": {"H11–Si(l)": [1.56]}, "own_bonds_Å": {"Pt1–C2": 2.09, "Pt1–C6": 2.08, "Pt1–C10": 1.95, "Pt1–C14": 2.34, "Pt1–C16": 2.33, "C14–C16": 1.44, "Pt1–C18": 2.34, "C16–C18": 1.43, "Pt1–C20": 2.36, "C18–C20": 1.43, "Pt1–C22": 2.36, "C14–C22": 1.42, "C20–C22": 1.43}, "bader_charge_e": -0.27, "bader_charges_e": {"Pt1": 0.54, "C2": -0.08, "C6": -0.07, "C10": -0.18, "C14": -0.08, "C16": -0.11, "C18": -0.07, "C20": -0.09, "C22": -0.08}, "work_function_eV": {"the_layer_alone": 4.58, "with_it": 3.65}, "wavenumbers_cm-1": "554i 29 30 43 46 47 71 100 123 148 157 167 231 249 256 272 287 294 501 531 537 563 569 645 715 782 786 791 805 813 817 835 837 842 861 863 889 893 990 1003 1043 1046 1106 1210 1234 1245 1315 1334 1336 1407 1407 1414 1415 1418 1429 1624 2951 2955 2989 3042 3047 3050 3057 3114 3117 3128 3140 3145 3158"}}, "notes": ["Pt(CH3)3(Cp)* is bound differently on the clean face (C to 1 Si), so the two faces' values are of unlike states.", "Pt(CH3)3(Cp)* is taken as it lands from the gas, with no full bond from its Pt to the slab. A form with one may be much lower, and may be the one in which it lands on another face.", "In RPBE the reactant lies above the free molecule at this structure, so barriers and rates from that state mean little there."], "doubts": ["Some of these results are doubtful; see the notes after them."], "notes_on_the_results": {"doubts": ["H* moves distant atoms of the slab or the layer by up to 0.87 Å, so its energy may include a change of the face itself.", "In rev-vdW-DF2 1 of 5 starts of H* didn't stay as they were. The lowest of those moved an atom of the surface by 1.7 Å, 0.22 eV below the given state, which may be short-lived."]}, "run_times": ["a search for a fragment's layers with the learned potential PET-MAD (124 atoms): 2,722 s on 16 vCPUs (AMD EPYC).", "anneals by molecular dynamics, and relaxations with a learned potential, and not DFT (121 atoms): 119 s on one shared H100.", "relaxations with a learned potential, and not DFT (121 atoms): 1 s on one shared H100.", "rev-vdW-DF2 relaxation of a slab in our DFT code, 5 runs (121 atoms): 138 to 313 s each on 16 vCPUs (AMD EPYC, Intel Xeon).", "rev-vdW-DF2 single point on a slab in our DFT code, with a search for lower electronic states, 4 runs (121 to 144 atoms): 53 to 805 s each on 16 vCPUs (AMD EPYC, Intel Xeon).", "a search for a fragment's poses with the learned potential PET-MAD (144 atoms): 1,720 s on 16 vCPUs (Intel Xeon).", "a search for a step's saddles with the learned potential PET-MAD (144 atoms): 2,441 s on 16 vCPUs (AMD EPYC).", "rev-vdW-DF2 search for a saddle and its ends in our DFT code, with the learned potential PET-MAD choosing the steps (144 atoms): 4,574 s on 16 vCPUs (AMD EPYC).", "r²SCAN+rVV10 single point on a slab in our DFT code, with a search for lower electronic states, 2 runs (121 to 144 atoms): 326 to 347 s each on 16 vCPUs (AMD EPYC, Intel Xeon).", "optB88-vdW single point on a slab in our DFT code, with a search for lower electronic states, 2 runs (121 to 144 atoms): 74 to 152 s each on 16 vCPUs (Intel Xeon).", "RPBE single point on a slab in our DFT code, with a search for lower electronic states, 2 runs (121 to 144 atoms): 65 to 101 s each on 16 vCPUs (AMD EPYC, Intel Xeon).", "rev-vdW-DF2 force constants of an adsorbate by finite differences in our DFT code, 4 runs (144 atoms): 1,447 to 5,344 s each on 16 vCPUs (AMD EPYC, Intel Xeon)."]}